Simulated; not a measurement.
{"formula": "Ti2NbMo2", "space_group": "R-3m", "property": "orbital make-up of the electronic states", "method": {"name": "r²SCAN, with Löwdin's projections of the states", "program": "our DFT code", "known_error": "In our tests on 61 crystals, our DFT code and VASP agreed within 0.05 eV on a centre and 1 point on a share nine times in ten, but another choice of orbitals often changes a share by 10 to 60% of itself, and typically moves a centre by 0.1 eV, or by 0.3 for an early metal's d and 0.7 for a metal's p."}, "notes": ["Our DFT code projects the states on free atoms' orbitals, made orthogonal by Löwdin's method, and our own script averages over energy, so counts and shares are approximate.", "A shell's centre is the mean energy of the middle 80% of its filled states, over all its element's atoms, and its marks are the means around their 10% and 90% points. Its count includes its share of the bonds, so a formally empty shell has one too.", "Energies are from the Fermi level, and states are counted down to −17 eV. A shell may have gaps between its marks, so its centre is a mean and needn't be a level. Weight in a distant band can pull a mark far out, and the centre too.", "Densities of states are of both spins, and are converged to about 5%, except beside narrow peaks and in dips. Those at the Fermi level are averaged over about 0.1 eV, so beside a steep edge they take in its tail.", "The rest of the states lies in shells that aren't named, such as most elements' outer s, or in no orbital, as between the atoms. Most metals' empty p shells aren't projected on, so their neighbours' counts and shares take in part of that weight."], "caution": "The crystal's structure or ground state is in some doubt; see the notes after the results.", "structure": {"cell": {"a": 4.509, "c": 13.996}, "sites": [["Ti", "6c", 0, 0, 0.2096], ["Nb", "3a", 0, 0, 0], ["Mo", "6c", 0, 0, 0.407]], "relaxed_in": "r²SCAN", "starting_structure": "a calculated one from the Open Quantum Materials Database"}, "values": {"filled_shells": {"Ti 3d": {"electrons_per_atom": 2.8, "centre_eV": -1.47, "lower_mark_eV": -3.2, "upper_mark_eV": -0.2}, "Nb 4d": {"electrons_per_atom": 4.3, "centre_eV": -1.95, "lower_mark_eV": -3.5, "upper_mark_eV": -0.5}, "Mo 4d": {"electrons_per_atom": 5.4, "centre_eV": -1.9, "lower_mark_eV": -3.4, "upper_mark_eV": -0.5}}, "states_at_the_fermi_level_per_eV_per_atom": 1.07, "mean_states_per_eV_per_atom_in_ranges_from_the_fermi_level": {"−1.5 to 0 eV": 1.26, "−0.3 to 0 eV": 1.16, "0 to 0.3 eV": 0.94, "0 to 1.5 eV": 0.72}, "shares_at_the_fermi_level_percent": {"Ti 3d": 48, "Mo 4d": 26, "Nb 4d": 12, "the rest": 13}, "states_at_the_fermi_level_per_eV_per_atom_of_its_element": {"Ti 3d": 1.29, "Nb 4d": 0.66, "Mo 4d": 0.7}}, "ground_state": {"method": "r²SCAN", "program": "our DFT code", "energy_above_hull_meV_per_atom": 0, "magnetic_order": "ferromagnetic", "kind_of_order_is_decided_in_this_method": false}, "notes_on_the_results": {"notes": ["Within 1.5 eV of the Fermi level the density of states, per eV and atom and averaged over about 0.1 eV, is highest (1.62) at the lower end of that range. Within 1.5 eV of the Fermi level it is lowest (0.44) at +0.80 eV.", "The remaining notes are on the crystal's structure and ground state.", "The magnetic order is undecided, since the lowest states are too close to rank with confidence. DFT often gives a metal weak moments that the real one lacks, so this one's may not be real."]}, "run_times": {"this_property": ["Our DFT code, r²SCAN single point with density of states (5 atoms, 10×10×10 k-mesh, 18×18×18 k-mesh for the density of states, spin-polarised): 78 s on 16 vCPUs (Intel Xeon)."]}}